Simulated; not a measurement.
{"formula": "AgZn2GaO4", "space_group": "I-42m", "property": "point defect", "of": {"defect": "Ag vacancy"}, "method": {"name": "r²SCAN supercell at one k-point, searched from several starting structures in PBEsol, corrected for its size, and set against HSE06's band edges", "program": "VASP 6.6.1, with our DFT code for the band edges and the permittivity, and pydefect 0.10.1 for the correction", "known_error": "This sort of defect wasn't checked systematically, but donors' levels deeper than 0.1 eV were 0.4 eV from measured ones on average, and anion vacancies' 0.6 eV, and localised holes were up to 0.8 eV too deep; formation energies were 0.5 eV off for Schottky and Frenkel pairs, nearly all in halides, and a like calculation of neutral oxygen vacancies was 0.8 eV off."}, "notes": ["Charges from +1 to −1 were calculated, in a supercell of 64 atoms whose images lie 9.7 Å apart. There, at one mean-value k-point, away from Γ, VASP relaxed eight defect structures with PBEsol, and then, with r²SCAN, the best at each charge that the defect held. A relaxation stops, often at its first step in the second functional, once it is predicted to gain under 4 meV more in the first or 8 meV in the second, and that gain is counted. One that runs out of steps may have up to 50 meV left. The size correction (after Kumagai and Oba) uses a static permittivity of 9.4 to 10.9 by axis.", "The remaining notes are on the crystal's structure and ground state.", "r²SCAN puts Cu's and Ag's filled d levels too high, so such a compound's gap is typically 0.8 to 1.5 eV too narrow, and can close."], "caution": "Some of these results are doubtful; see the notes after them.", "structure": {"cell": {"a": 4.84, "c": 8.588}, "sites": [["Ag", "2a", 0, 0, 0], ["Zn", "4d", 0, 0.5, 0.25], ["Ga", "2b", 0, 0, 0.5], ["O", "8i", 0.2091, 0.2091, 0.3637]], "relaxed_in": "r²SCAN", "starting_structure": "a calculated one from the Alexandria database"}, "values": {"host_band_gap_eV": 1.65, "stable_charges": [0, -1], "further_charges_may_be_stable": true, "transition_levels": [{"charges": "0/-1", "above_valence_band_eV": 0.84, "below_conduction_band_eV": 0.81, "kind": "hole localised at the defect"}], "formation_energy_with_fermi_level_at_valence_band_top_eV": {"0": 1.09, "-1": 1.93}, "formation_energy_with_fermi_level_in_mid_gap_eV": 1.09, "growth_for_these_energies": {"chemical_potentials_from_elements_at_0_K_eV": {"Ag": 0.0}, "in_equilibrium_with": ["the phases into which the crystal would decompose, in its place", "elemental Ag", "solid ZnO from the Materials Project", "solid AgGaO₂ from the Materials Project", "solid ZnGa₂O₄ from the Materials Project"]}, "unpaired_electrons": {"0": 1, "-1": 0}, "capture_of_a_carrier": {"charge_before": 0, "captures": "electron", "zero_phonon_line_eV": 0.81, "relaxation_energy_eV": 0.64, "mean_phonon_energy_meV": 51, "huang_rhys_factor": 12.6, "classical_barrier_to_nonradiative_capture_eV": 0.01, "emission_peak_if_radiative_eV": null, "emission_width_at_300_K_eV": null}}, "ground_state": {"method": "r²SCAN", "program": "our DFT code", "energy_above_hull_meV_per_atom": 79, "magnetic_order": "none"}, "notes_on_the_results": {"notes": ["Aligned by the mean electrostatic potential, HSE06's valence-band top lies 0.85 eV below r²SCAN's, and its conduction-band bottom 0.36 eV above r²SCAN's, whose gap is 0.44 eV with the supercell's settings. Unless it is said below, a deep level stays put while those edges move, so its depth changes by that edge's shift.", "At the level (0/−1) the hole is localised on a single Ag (one with 4 O neighbours). Its energy is taken from the orbital that it empties, in the distorted cell with that orbital filled, since r²SCAN would spread it out, and moves with the valence-band top from r²SCAN to HSE06. It isn't known whether the defect can turn positive, since no starting structure put a second hole into the first one's distortion.", "At a charge of −1, its 4 nearest O (at first 2.31 Å away) move about 0.05 Å inwards. At a charge of 0 the defect has the localised hole. 62% of its orbital is on one Ag, with 22% in all on three O nearby. The Ag's 4 bonds to O, of 2.31 Å, shorten by between 0.04 and 0.15 Å.", "By these energies the crystal can't form from O₂ at 1000 K and 1 bar (−1.10 eV for O), so, of the growths that its competing phases allow, the one that needs the least of that gas is taken, whether or not it is the best. These energies put the crystal 79 meV per atom above its competing phases of other formulas, so it is taken as level with them, which narrows the chemical potentials' range or fixes them.", "At a charge of 0 the defect can capture an electron from the conduction-band bottom, which frees 0.81 eV. The atoms then move, by 3.4 amu^½ Å in mass-weighted distance, and give 0.64 eV to phonons, so the emission peaks at 0.17 eV. Of that relaxation, 0.20 eV is the correction for the cell's size, mostly for the ions' polarisation beyond it. The motion and its forces are only those within the cell. By the forces that set off that motion, the phonons' mean energy is 51 meV, and so the Huang–Rhys factor is 13. That makes the band 0.42 eV wide at half its height in the cold, and 0.49 eV at 300 K. The two states' parabolas cross 0.01 eV up, which is the classical barrier to capture without light. Any error in HSE06's gap passes into these energies. Stiff modes rule the phonons' mean energy, so the Huang–Rhys factor is a lower bound. By these energies so much of what the capture frees goes to phonons that it would hardly give light, so its peak and width are only for information. In our tests in GaN, this method's emission peaks were 0.15 to 0.9 eV too low.", "With the Fermi level at the valence-band top, Zn on Ag's site and a distant vacancy of Zn together cost 0.5 eV less, so there this vacancy may turn into such a pair. By this method a hole also traps itself in the perfect crystal, by 0.47 eV, so no more than the rest of its depth binds it to the defect.", "With the Fermi level at the valence-band top, the formation energy is 2.67 eV at a charge of +1. By these runs that charge is never stable, and in a larger cell the defect may not keep it.", "No growth is in equilibrium with so unstable a crystal. Its own atoms' chemical potentials are on average 0.08 eV higher than those that are used, and one element's may be many times that, which would shift the formation energies, but not the levels."]}, "run_times": {"this_property": ["Our DFT code, r²SCAN single point (8 atoms, 5×5×5 k-mesh): 4 s on 4 vCPUs (AMD EPYC 9R45).", "Our DFT code, HSE06 single point (8 atoms, 6×6×6 k-mesh): 22 s on 16 vCPUs (AMD EPYC).", "Our DFT code, r²SCAN single point with band energies (8 atoms, 6×6×6 k-mesh, bands at 4 k-points): 7 s on 4 vCPUs (AMD EPYC).", "Our DFT code, r²SCAN DFPT Γ-point phonons, permittivity and Born charges with their ground state (8 atoms, 432 k-points, 12×12×12 k-mesh for the density and further k-points of its own for the field's response): 2.1 min on 16 vCPUs (AMD EPYC).", "pydefect, finite-size charge corrections, 11 runs: 2 to 3 s each on 4 vCPUs, summing to 23 s.", "Its runs, timed or not, include those on the perfect crystal, and any on an element, but not those behind its hull of competing phases."]}}